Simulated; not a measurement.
{"formula": "RbCuTe", "space_group": "P-6m2", "property": "electric field gradients and quadrupole couplings", "method": {"name": "r²SCAN+rVV10", "program": "dft", "known_error": "In our tests on 74 crystals, 83 quadrupole couplings of various elements lay typically 10% from the measured ones, and within 25% four times in five, though small ones can be far off."}, "notes": ["The gradients are for atoms at rest. Vzz is the tensor's principal value of largest size. A coupling is the size of eQVzz/h, for the isotope's tabulated quadrupole moment Q (Stone, IAEA, INDC(NDS)-0833, 2021).", "Spin–orbit coupling is left out, which can move the gradients at and beside Te. In our tests it moved some heavy elements' by next to nothing, and Bi's in Bi₂Se₃ by over half.", "The remaining notes are on the crystal's structure and ground state.", "r²SCAN+rVV10 puts Cu's and Ag's filled d levels too high, so such a compound's gap is typically 0.6 to 1.1 eV too narrow, and can close.", "With spin–orbit coupling a gap in r²SCAN+rVV10 is usually too narrow, so it needn't be nearer the real one than the gap without."], "caution": "The crystal's structure or ground state is in some doubt; see the notes after the results.", "values": {"sites": {"Rb": {"Vzz_1e21_V_per_m2": -4.23, "asymmetry": 0.0, "isotope": "87Rb", "quadrupole_coupling_size_MHz": 13.7, "highest_NQR_line_MHz": 6.83}, "Cu": {"Vzz_1e21_V_per_m2": 9.71, "asymmetry": 0.0, "Vzz_axis": "along c", "isotope": "63Cu", "quadrupole_coupling_size_MHz": 51.7, "highest_NQR_line_MHz": 25.8}, "Te": {"Vzz_1e21_V_per_m2": -13.4, "asymmetry": 0.0}}}, "structure": {"cell": {"a": 4.437, "c": 5.321}, "sites": [["Rb", "1a", 0, 0, 0], ["Cu", "1d", "1/3", "2/3", 0.5], ["Te", "1f", "2/3", "1/3", 0.5]], "relaxed_in": "r²SCAN+rVV10", "starting_structure": "a calculated one from the Alexandria database"}, "ground_state": {"method": "r²SCAN+rVV10", "program": "dft", "energy_above_hull_meV_per_atom": 14, "magnetic_order": "none"}, "notes_on_the_results": {"notes": ["By Löwdin's projections, Cu's d orbitals hold 9.88 electrons, and dxy + dx²−y² − (dxz + dyz)/2 − dz² is −0.01, with z along the axis of Vzz. These counts move charge from anions to cations, so they compare only between sites with like neighbours, and to about 0.03 electron. A positive imbalance makes Vzz more positive, but uneven p orbitals, which aren't counted, often outweigh it.", "The remaining notes are on the crystal's structure and ground state.", "Another structure of this formula, one from OQMD in space group C2/m, lies 11 meV per atom below the crystal."]}, "run_times": {"this_property": ["r²SCAN+rVV10 single point with electric field gradients (3 atoms, 567 k-points): 11 s on 4 vCPUs (Intel Xeon).", "r²SCAN+rVV10 single point (3 atoms, 567 k-points): 17 s on 4 vCPUs (Intel Xeon).", "Together these used 1.9 vCPU-minutes."]}}